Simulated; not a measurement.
{"defect": "Cl in place of N", "place": "0.9 Å inside the electrode from interface 1", "stack": "orthorhombic Hf₀.₅Zr₀.₅O₂ between TiN(111) electrodes with 5.6 more O per nm²", "series": ["The electrode's outermost N site at interface 1, in a stack of orthorhombic Hf₀.₅Zr₀.₅O₂ between TiN(111) electrodes with 5.6 more O per nm², by what takes it", "Cl in place of N, in a stack of orthorhombic Hf₀.₅Zr₀.₅O₂ between TiN(111) electrodes with 5.6 more O per nm², by its depth"], "model": "The clean cell has 374 atoms and an area of 160 Å², with sides of 15.2 and 10.5 Å. It repeats the electrode and the oxide with no vacuum, so it's a shorted capacitor with two interfaces, whose outer planes of metal are 18.1 Å apart. The electrode is 7 atomic planes of rock-salt TiN(111), ending in Ti. It's strained by +1.6% and +1.3% in the plane, to fit the oxide, which has r²SCAN's lattice. The oxide has 9 O atoms beyond its formula for each interface. Its interior is polarised across the layers, from interface 2 towards interface 1, and its planes of Hf and Zr alternate. From interface 1 to 2, its planes of 12 cations have 20, 24, 25, 24, 24, 24 and 21 O atoms before, between and after them. The oxide's first layer at interface 1 is polarised the other way, which makes a head-to-head wall about 5 Å in, with an extra O atom. The learned potential PET-MAD annealed its faces from 2200 K, with springs that kept the electrode whole and the layers from mixing. r²SCAN took the lowest of 3 such stacks, tried 14 local disturbances on it (none of the last round lowered it by over 0.06 eV), and relaxed its atoms and period. It is one model, and a real interface has many structures. The Zr atoms at the head-to-head wall can trap electrons, which then count in the charge state of a defect beside them.", "method": "Plane-wave PAW DFT, with waves that fade out about a cutoff of 510 eV and end at 561, a shifted 2×2×1 k-mesh and 0.2 eV of Gaussian smearing, extrapolated to none. The meta-GGA r²SCAN relaxed all the atoms. The screened hybrid HSE06, the meta-GGA LAK and the GGA PBEsol are single points on its structures. Each functional's last run had a search for lower electronic states, and a free spin unless a note says otherwise. A hybrid gives the oxide the widest gap of these, and is the least suited to the metal. The learned potential PET-MAD relaxed 11 starts at this site. r²SCAN relaxed 1 of the resulting forms. Before r²SCAN's lowest form was chosen, another learned potential relaxed 64 distortions of the best so far, which gave no new form to try. The lattice is the clean stack's. Every formation energy includes r²SCAN's step to a 4×4×1 mesh, which is −0.01 eV. The oxide's band edges are its bulk's in the same functional, lined up by the potential at its inner atoms. The cell is neutral, so any charge on the defect comes from the electrodes, whose Fermi level sets it. Every value is for this cell's 6.3 × 10¹³ defects per cm², with no correction to a lone defect. Inside the oxide that density favours smaller charges, lowers a positive defect's levels and raises a negative one's. No value has vibrations or temperature.", "known_errors": "Against 10 measured barriers for electrons, in stacks with stoichiometric interfaces, HSE06 was 1.34 eV off on average (42% of their size), mostly too low. That failed our check, as it did no better between like cases than predicting no change. Against 8 measured barriers for electrons, in stacks with oxidised interfaces, HSE06 was 0.80 eV off on average (25% of their size), mostly too low. That failed our check, as it did no better between like cases than predicting no change. A defect's shift of the barrier had the measured sign in 9 of 9 cases in HSE06, as a median over sites, though 7 of those medians were under 0.1 eV. No formation energy or size of a shift was checked. Where this model's barriers differ from a real gate's, a defect inside the oxide can take another charge there, and its energy differs by about its charge times that. In r²SCAN, doubling the cell's area (at one k-point) lowered the formation energies of charged defects inside the oxide by 0.07 to 0.21 eV in HfO₂ (four cases, averaging 3.5% of their mean size) and by 0.4 to 0.5 eV in SiO₂ (three, 23%). It moved two in amorphous Al₂O₃ by −0.1 and +0.7 eV, the second of which had rebuilt the small cell's glass, and two at an interface by up to 0.06 eV. A harder search, from other random starts, agreed within 0.02 eV in 22 of 23 sampled cases, and lowered one O vacancy in a glass by 1.4 eV (23%). Both used only PET-MAD. Further starts from another learned potential lowered 5 of 50 cases by over 0.1 eV, by a median of 0.4 eV (19%) and up to 4.8, and the method says whether this case had those. No search annealed, so a lower form can still be missed, above all in a glass.", "notes": ["In LAK, r²SCAN and PBEsol the oxide's inner atoms hold a little charge at the Fermi level, in the tails of the electrode's states or in states of their own.", "The clean oxide has filled states of its own in its gap, 1.1 eV under the Fermi level in r²SCAN.", "With a free spin HSE06 makes a false magnet of this electrode (0.19 μB on its average atom), so its values here have no spin."], "conventions": "A formation energy exchanges atoms with Cl₂ molecules and N₂ molecules. Edges and peaks count from the Fermi level, and the near atoms' places from the defect, with z rising through the oxide from interface 1 to 2. The barrier runs from the Fermi level to the oxide's conduction edge. The bands' shift fades towards a far electrode because the two are shorted. The barrier's shift follows that of the bands back to the nearer interface, and a positive one raises the electrode's effective work function.", "the_site_in_the_clean_stack_in_r²SCAN": [{"atom": "N102", "bonds_angstrom": ["Ti 2.05", "Ti 2.06", "Ti 2.07", "Ti 2.10", "Ti 2.11", "Ti 2.12"], "bader_charge": -1.89}], "formation_energy_eV": {"HSE06": 4.43, "LAK": 4.92, "r²SCAN": 4.55, "PBEsol": 4.19}, "electron_barrier_of_the_clean_interface_eV": {"HSE06": 0.32, "LAK": 0.12, "r²SCAN": 0.15, "PBEsol": 0.09}, "shift_of_that_barrier_eV": {"HSE06": 0.12, "LAK": 0.08, "r²SCAN": 0.08, "PBEsol": 0.06}, "agreement_of_the_functionals": {"formation_energy": "the same sign in all, with a spread of 0.73 eV, or 16% of its mean size", "shift_of_the_barrier": "the same sign in all, with a spread of 0.06 eV, or 71% of its mean size"}, "relaxed_structure": {"r²SCAN": {"bonds_angstrom": {"Cl375": {"Ti127": 2.33, "Ti123": 2.34, "Ti122": 2.35, "Ti81": 2.44, "Ti85": 2.47, "Ti84": 2.49}}, "largest_move_of_a_host_atom_angstrom": {"within 5 Å": 0.4, "beyond": 0.12}, "near_atoms_angstrom": {"Cl375": [0.0, 0.0, 0.0], "Ti127": [1.81, 1.06, 1.01], "Ti123": [-1.78, 1.07, 1.07], "Ti122": [0.07, -2.07, 1.1], "Ti81": [-1.64, -0.98, -1.51], "Ti85": [0.03, 1.97, -1.49], "Ti84": [1.75, -0.99, -1.48], "O361": [1.62, -0.8, 2.16], "O145": [-0.04, 1.88, 2.2], "N118": [-3.0, -0.01, -0.2], "N101": [-1.48, -2.62, -0.18], "N103": [-1.48, 2.68, -0.19], "N105": [1.58, -2.63, -0.19], "O144": [-1.73, -0.8, 2.43], "N107": [1.56, 2.67, -0.23], "N106": [3.1, -0.04, -0.17], "N63": [-1.47, 0.89, -2.6]}}}, "electrons": {"HSE06": {"oxide_edges_nearest_the_defect_in_the_clean_stack_eV": {"valence": -5.24, "conduction": 0.32}, "bader_charges": {"Cl375": -0.91, "Ti127": 1.63, "Ti123": 1.56, "Ti122": 1.46, "Ti81": 1.83, "Ti85": 1.82, "Ti84": 1.82}, "their_changes_from_the_clean_stack": {"Ti127": -0.18, "Ti123": -0.24, "Ti122": -0.31, "Ti81": -0.01, "Ti85": -0.03, "Ti84": -0.03}, "shift_of_the_oxide's_bands_eV_by_distance_from_that_interface": {"4 Å": 0.09, "6 Å": 0.08, "9 Å": 0.05, "12 Å": 0.03, "14 Å": 0.01}}, "LAK": {"oxide_edges_nearest_the_defect_in_the_clean_stack_eV": {"valence": -4.46, "conduction": 0.12}, "bader_charges": {"Cl375": -0.92, "Ti127": 1.65, "Ti123": 1.58, "Ti122": 1.48, "Ti81": 1.85, "Ti85": 1.84, "Ti84": 1.84}, "their_changes_from_the_clean_stack": {"Ti127": -0.17, "Ti123": -0.23, "Ti122": -0.3, "Ti81": -0.02, "Ti85": -0.03, "Ti84": -0.04}, "spin_on_the_near_atoms_muB": 0.18, "shift_of_the_oxide's_bands_eV_by_distance_from_that_interface": {"4 Å": 0.07, "6 Å": 0.06, "9 Å": 0.03, "12 Å": 0.02, "14 Å": 0.01}}, "r²SCAN": {"oxide_edges_nearest_the_defect_in_the_clean_stack_eV": {"valence": -4.3, "conduction": 0.15}, "bader_charges": {"Cl375": -0.91, "Ti127": 1.6, "Ti123": 1.55, "Ti122": 1.45, "Ti81": 1.78, "Ti85": 1.78, "Ti84": 1.78}, "their_changes_from_the_clean_stack": {"Ti127": -0.17, "Ti123": -0.22, "Ti122": -0.28, "Ti81": -0.02, "Ti85": -0.03, "Ti84": -0.03}, "spin_on_the_near_atoms_muB": 0.0, "shift_of_the_oxide's_bands_eV_by_distance_from_that_interface": {"4 Å": 0.06, "6 Å": 0.06, "9 Å": 0.04, "12 Å": 0.02, "14 Å": 0.01}}, "PBEsol": {"oxide_edges_nearest_the_defect_in_the_clean_stack_eV": {"valence": -3.78, "conduction": 0.09}, "bader_charges": {"Cl375": -0.87, "Ti127": 1.53, "Ti123": 1.48, "Ti122": 1.4, "Ti81": 1.69, "Ti85": 1.68, "Ti84": 1.68}, "their_changes_from_the_clean_stack": {"Ti127": -0.15, "Ti123": -0.19, "Ti122": -0.25, "Ti81": -0.02, "Ti85": -0.03, "Ti84": -0.03}, "spin_on_the_near_atoms_muB": 0.0, "shift_of_the_oxide's_bands_eV_by_distance_from_that_interface": {"4 Å": 0.05, "6 Å": 0.04, "9 Å": 0.02, "12 Å": 0.01, "14 Å": 0.01}}}, "run_times": ["search of the defect's forms with the learned potential PET-MAD (374 atoms): 242 s on 16 vCPUs (AMD EPYC).", "relaxation with r²SCAN, 2 runs (374 atoms): 123 to 913 s each on 32 vCPUs (AMD EPYC, AMD EPYC 9755).", "single point with r²SCAN, 4 runs (374 atoms): 498 to 1,201 s each on 32 vCPUs (AMD EPYC, Intel Xeon).", "relaxations with a learned potential, and not DFT (374 atoms): 17 s on one shared H100.", "single point with HSE06, 2 runs (374 atoms): 148 to 2,319 s each on one H200.", "run in the DFT code that needed a larger machine (374 atoms): 3,608 s on 60 vCPUs (Intel Xeon).", "single point with HSE06 (374 atoms): 150 s on one H100.", "single point with LAK (374 atoms): 1,137 s on 32 vCPUs (AMD EPYC).", "run in the DFT code that needed a larger machine (374 atoms): 3,847 s on 32 vCPUs (AMD EPYC 9755).", "single point with LAK (374 atoms): 4,152 s on 60 vCPUs (Intel Xeon).", "single point with PBEsol, 2 runs (374 atoms): 508 to 1,132 s each on 32 vCPUs (AMD EPYC, Intel Xeon)."]}